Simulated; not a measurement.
{"step": "cyclo[CH2CH2CH2CHCH]* → cyclo[CH2CH2CHCHCH]* + H*", "face": "Al₃Sc(111)", "about": "Part of a network of reactions for the thermal atomic layer deposition of Al3Sc on itself. The slab was cut from the crystal at rev-vdW-DF2's lattice (a = 4.094 Å), and is 7.3 Å thick, with its lowest 50% of atoms held and Al and Sc outermost. In rev-vdW-DF2 it had the lowest surface energy of 9 endings of 5 low-index faces that aren't polar, each in its smallest cell, at chemical potentials midway between those of the film's equilibria with its two neighbouring solids. In rev-vdW-DF2's tests of this slab with Cl, CO and an adatom, a finer k-mesh than the energies' moved an energy of adsorption by up to 0.03 eV (2.3%), a wider cell (where the site was the same) by 0.04 eV (2.8%), and more held layers by 0.11 eV (7.6%), where the percentages are of those energies' mean size.", "method": "Plane-wave PAW DFT in our DFT code. rev-vdW-DF2 made the structures and vibrations, from starts that learned potentials proposed, and r²SCAN+rVV10, optB88-vdW and RPBE are single points on those structures. optB88-vdW is close kin to rev-vdW-DF2, so their agreement shows little, and RPBE has no dispersion, so it binds large fragments too weakly. A star marks what is adsorbed. Each fragment is alone in its cell on a clean face, where a film that grows is crowded and rough. Energies are electronic, with no zero-point energy unless they say so. The slab is Al48Sc16, with its lowest 32 atoms held, in a cell of 1.16 nm² by 25 Å, with a dipole correction. Its k-mesh is 2×2 shifted for structures and 3×3 shifted for energies, which are extrapolated from a Gaussian smearing of 0.2 eV. Each energy had a search for lower electronic states. rev-vdW-DF2's also tested for a magnet, and the other methods have spin only where it found one. Wavenumbers are with the slab held still, so by the reduced mass the stretch of a bond to one of its atoms is too low, by up to about half where that atom is much the lighter. Reactants and products are each at their lowest found, and apart, from runs that aren't among those timed here. Free molecules and solids were relaxed in rev-vdW-DF2 too, in cells and meshes of their own, and each method has one cutoff for them and the slab. Atoms count as bonded within 1.22 times the sum of their covalent radii plus 0.1 Å, and hollows of different stacking aren't told apart.", "search": "The learned potential PET-MAD began 18 scans and 40 guesses with the bonds half made, and refined the lowest, which it also tried at 24 other places. Another learned potential climbed from 32 copies of the lowest tops. DFT tried 4 of the lowest paths, and a lower one may exist. Moves between sites and conformers are taken to be faster than the step. One calculator jumped between all these structures, which is the likely cause of any warning on its trajectory's energy.", "known_errors": ["Against 15 barriers of small molecules on Ru, Rh, Ir and NiAl, derived from measurements (three are those of functionals that match molecular beams, one of them RPBE), the mean absolute error was 0.41 eV (46% of the mean size) in rev-vdW-DF2, 0.50 (55%) in r²SCAN+rVV10, 0.35 (39%) in optB88-vdW and 0.16 (18%) in RPBE. On average rev-vdW-DF2 put the 7 from the gas 0.56 eV (77%) too low, the 5 splittings on the surface 0.29 eV (31%) too low and the 3 recombinations 0.28 eV (22%) too high. In rev-vdW-DF2, 29 differences between them of over 0.2 eV (0.87 on average) were 58% off, and 86% had the right sign. So rev-vdW-DF2 missed our pass mark (0.2 eV and 25%, with differences under 50% off and 85% right in sign). RPBE met it. Trends between faces are barely tested. No measured case had a halogen, a precursor or a large ligand, or was on Mo or a silicide.", "A random 162 steps were searched again on PET-MAD alone, about three times as hard and from another seed. In rev-vdW-DF2 its top was over 0.1 eV lower (about 14% of a typical barrier) in 24, and that much higher in 11. Only 10 of the lower ones were converged saddles that lead to the products, and those were at most 0.5 eV lower.", "As a test of the program alone, VASP made r²SCAN+rVV10 single points on the same structures for 1099 steps of smaller fragments without spin. Its barriers differed from our DFT code's by a mean 0.004 eV (0.6% of their mean size), and by at most 0.03."], "outcome": "The top is a saddle that was converged on DFT's forces, with a negative curvature along its mode. DFT relaxations from its two sides gave the structures before and after it. Those could stop at 0.05 eV/Å, so either may be a shelf and no true minimum.", "top_above_the_reactants_eV": {"rev-vdW-DF2": 0.63, "r²SCAN+rVV10": 0.73, "optB88-vdW": 0.66, "RPBE": 0.7, "range": "0.10 eV, 15% of their mean size (0.10 eV without RPBE)"}, "top_above_the_free_molecule_eV": {"rev-vdW-DF2": -0.22, "r²SCAN+rVV10": -0.24, "optB88-vdW": -0.2, "RPBE": 0.91, "range": "1.15 eV, 293% of their mean size (0.04 eV without RPBE)", "signs": "differ, but only by RPBE's"}, "reaction_energy_eV": {"rev-vdW-DF2": 0.16, "r²SCAN+rVV10": 0.22, "optB88-vdW": 0.15, "RPBE": 0.17, "range": "0.07 eV, 40% of their mean size (0.07 eV without RPBE)", "signs": "agree"}, "rates": {"about": "By transition-state theory, at kT/h over the highest in free energy of the top and the two sides, with no tunnelling, diffusion or count of equivalent paths. Where two fragments meet, a constant is per site, and is to be multiplied by both coverages. The adsorbate's atoms vibrate harmonically on a rigid slab, with imaginary modes and those under 50 cm⁻¹ raised to that, which understates the entropy of what is loosely bound.", "°C": [200, 300, 400], "forward": {"rev-vdW-DF2_zero_point_change_to_the_top_eV": -0.17, "rev-vdW-DF2_prefactor_over_the_top_at_300_°C_per_s": "9.2e+12", "log10_rate_constant_per_s": {"rev-vdW-DF2": [7.9, 8.9, 9.6], "r²SCAN+rVV10": [6.9, 8.0, 8.8], "optB88-vdW": [7.6, 8.6, 9.3], "RPBE": [7.2, 8.3, 9.1], "range": [1.0, 0.9, 0.8], "range_without_RPBE": [1.0, 0.9, 0.8]}}, "backward": {"rev-vdW-DF2_zero_point_change_to_the_top_eV": -0.02, "rev-vdW-DF2_prefactor_over_the_top_at_300_°C_per_s": "3.4e+12", "log10_rate_constant_per_s": {"rev-vdW-DF2": [7.7, 8.6, 9.2], "r²SCAN+rVV10": [7.2, 8.2, 8.9], "optB88-vdW": [7.2, 8.2, 8.8], "RPBE": [7.1, 8.1, 8.8], "range": [0.6, 0.5, 0.4], "range_without_RPBE": [0.5, 0.4, 0.4]}}, "from_the_gas": {"about": "Of an ideal gas that is trapped at every collision, and then either leaves or takes this step, on 15 sites a nm².", "collisions_per_site_and_s_at_10_Pa": [9800.0, 8900.0, 8200.0], "log10_chance_per_collision": {"rev-vdW-DF2": [-1.2, -1.7, -2.1], "r²SCAN+rVV10": [-1.1, -1.6, -2.0], "optB88-vdW": [-1.4, -1.9, -2.2], "RPBE": [-13.3, -11.7, -10.6], "range": [12.2, 10.1, 8.6], "range_without_RPBE": [0.3, 0.3, 0.2]}}}, "in_rev-vdW-DF2": {"apart": {"cyclo[CH2CH2CH2CHCH]*": "C to 1 Al and 1 Sc (×2); H to 1 Sc (×2)", "cyclo[CH2CH2CHCHCH]*": "C to 1 Sc; C to 1 Al and 1 Sc", "H*": "H to 2 Al and 1 Sc"}, "along_the_path": {"before": {"eV_against_the_top_on_the_structures_mesh": -0.58, "parting_C5–H7_Å": 1.13, "bonded": "C to 1 Al and 1 Sc (×2); C to 1 Sc; H to 1 Sc"}, "top": {"eV_against_the_top_on_the_structures_mesh": 0.0, "parting_C5–H7_Å": 1.58, "bonded": "C to 1 Al and 1 Sc; C to 1 Sc (×2); H to 1 Al and 1 Sc"}, "after": {"eV_against_the_top_on_the_structures_mesh": -0.3, "parting_C5–H7_Å": 2.62, "bonded": "C to 1 Al and 1 Sc; C to 1 Sc; H to 2 Al and 1 Sc"}}, "at_the_top": {"bonds_to_the_slab_Å": {"C1–Al(s)": [2.27], "C1–Sc(s)": [2.71], "C3–Sc(s)": [2.39], "C5–Sc(s)": [2.66], "H7–Al(s)": [1.91], "H7–Sc(s)": [2.01]}, "own_bonds_Å": {"C1–C3": 1.47, "C3–C5": 1.41, "C5–C8": 1.53, "C1–C11": 1.54, "C8–C11": 1.55}, "bader_charge_e": -1.15, "bader_charges_e": {"C1": -0.52, "C3": -0.2, "C5": -0.09, "C8": 0.03, "C11": 0.03}, "work_function_eV": {"clean": 4.43, "with_it": 3.89}, "d_band_centre_of_the_bonded_atoms_when_clean_eV": 1.95, "largest_move_of_a_slab_atom_Å": 0.24, "wavenumbers_cm-1": "795i 78 86 129 167 190 280 337 520 630 656 670 763 795 873 880 916 984 986 1023 1036 1080 1143 1185 1206 1235 1257 1279 1316 1387 1427 1436 2911 2920 2937 2952 2967 3066 3120", "structure_Å": "C1 0.00 0.00 2.08; H2 1.04 -0.27 2.34; C3 -0.30 1.42 2.32; H4 0.44 2.20 2.42; C5 -1.68 1.58 2.58; H6 -2.06 2.52 2.99; H7 -2.53 1.72 1.26; C8 -2.24 0.24 3.06; H9 -2.51 0.33 4.12; H10 -3.16 -0.05 2.52; C11 -1.08 -0.77 2.86; H12 -0.67 -1.06 3.84; H13 -1.42 -1.70 2.37; Sc(s) -0.97 1.49 0.02; Al(s) 0.52 -0.96 0.09; Al(s) -3.88 1.50 -0.08"}}, "notes": ["In RPBE the reactant lies above the free molecule at this structure, so that method's rates here mean little.", "No barrier was sought between the gas and its adsorbed state."], "run_times": ["a search for a fragment's poses with the learned potential PET-MAD (77 atoms): 730 s on 16 vCPUs (Intel Xeon).", "a search for a step's saddles with the learned potential PET-MAD (77 atoms): 569 s on 16 vCPUs (AMD EPYC).", "rev-vdW-DF2 search for a saddle and its ends in our DFT code, with the learned potential PET-MAD choosing the steps, 2 runs (77 atoms): 360 to 517 s each on 16 vCPUs (AMD EPYC, Intel Xeon).", "rev-vdW-DF2 relaxation of a slab in our DFT code (64 atoms): 17 s on 16 vCPUs (AMD EPYC).", "rev-vdW-DF2 single point on a slab in our DFT code, with a search for lower electronic states, 3 runs (64 to 77 atoms): 14 to 214 s each on 16 vCPUs (AMD EPYC).", "r²SCAN+rVV10 single point on a slab in our DFT code, with a search for lower electronic states, 2 runs (64 to 77 atoms): 59 to 111 s each on 16 vCPUs (AMD EPYC).", "optB88-vdW single point on a slab in our DFT code, with a search for lower electronic states, 2 runs (64 to 77 atoms): 23 to 35 s each on 16 vCPUs (AMD EPYC).", "RPBE single point on a slab in our DFT code, with a search for lower electronic states, 2 runs (64 to 77 atoms): 12 to 35 s each on 16 vCPUs (AMD EPYC).", "searches for saddles and their ends with a learned potential, and not DFT (77 atoms): 12 s on one shared H100.", "rev-vdW-DF2 force constants of an adsorbate by finite differences in our DFT code, 3 runs (77 atoms): 231 to 319 s each on 16 vCPUs (AMD EPYC)."]}